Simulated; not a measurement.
{"step": "Co(tmeda)Cl2* + Si* → Co(tmeda)Cl* + SiCl*", "abbreviations": {"tmeda": "tetramethylethylenediamine, C6H16N2"}, "face": "CoSi₂(110)", "about": "Part of a network of reactions for the thermal atomic layer deposition of CoSi2 on itself. The slab was cut from the crystal at rev-vdW-DF2's lattice (a = 5.349 Å), and is 7.6 Å thick, with its lowest 60% of atoms held and Co and Si outermost. In rev-vdW-DF2 its surface energy is 16% above that of the lowest face that was tried, (111), at chemical potentials midway between those of the film's equilibria with its two neighbouring solids. In rev-vdW-DF2's tests of this slab with Cl, CO and an adatom, a finer k-mesh than the energies' moved an energy of adsorption by up to 0.03 eV (1.8%), a wider cell (where the site was the same) by 0.02 eV (1.3%), and more held layers by 0.03 eV (1.8%), where the percentages are of those energies' mean size.", "method": "Plane-wave PAW DFT in our DFT code. rev-vdW-DF2 made the structures and vibrations, from starts that learned potentials proposed, and r²SCAN+rVV10, optB88-vdW and RPBE are single points on those structures. optB88-vdW is close kin to rev-vdW-DF2, so their agreement shows little, and RPBE has no dispersion, so it binds large fragments too weakly. A star marks what is adsorbed. Each fragment is alone in its cell on a clean face, where a film that grows is crowded and rough. Energies are electronic, with no zero-point energy unless they say so. The slab is Co40Si80, with its lowest 72 atoms held, in a cell of 1.62 nm² by 27.5 Å, with a dipole correction. Its k-mesh is 2×2 shifted for structures and 2×2 shifted for energies, which are extrapolated from a Gaussian smearing of 0.2 eV. Each energy had a search for lower electronic states. rev-vdW-DF2's also tested for a magnet, and the other methods have spin only where it found one. Wavenumbers are with the slab held still, so by the reduced mass the stretch of a bond to one of its atoms is too low, by up to about half where that atom is much the lighter. Reactants and products are each at their lowest found, and apart, from runs that aren't among those timed here. For a metal complex that any cycle doses, a whole silane, H2, O2, O3 and N2O, that is only among the forms in which it lands from the gas. Atoms count as bonded within 1.22 times the sum of their covalent radii plus 0.1 Å, and hollows of different stacking aren't told apart.", "search": "The learned potential PET-MAD began 18 scans and 40 guesses with the bonds half made, and refined the lowest, which it also tried at 24 other places. Another learned potential climbed from 32 copies of the lowest tops. DFT tried 3 of the lowest paths, and a lower one may exist. Moves between sites and conformers are taken to be faster than the step. One calculator jumped between all these structures, which is the likely cause of any warning on its trajectory's energy.", "known_errors": ["Against 15 barriers of small molecules on Ru, Rh, Ir and NiAl, derived from measurements (three are those of functionals that match molecular beams, one of them RPBE), the mean absolute error was 0.41 eV (46% of the mean size) in rev-vdW-DF2, 0.50 (55%) in r²SCAN+rVV10, 0.35 (39%) in optB88-vdW and 0.16 (18%) in RPBE. On average rev-vdW-DF2 put the 7 from the gas 0.56 eV (77%) too low, the 5 splittings on the surface 0.29 eV (31%) too low and the 3 recombinations 0.28 eV (22%) too high. In rev-vdW-DF2, 29 differences between them of over 0.2 eV (0.87 on average) were 58% off, and 86% had the right sign. So rev-vdW-DF2 missed our pass mark (0.2 eV and 25%, with differences under 50% off and 85% right in sign). RPBE met it. Trends between faces are barely tested. No measured case had a halogen, a precursor or a large ligand, or was on Mo or a silicide.", "In all 26 whole reactions that were checked against tabulated enthalpies (of metal halides, carbonyls and RuO₄), all four methods put the way from the gaseous precursor to the film too far uphill, by a mean 1.6 to 1.9 eV a molecule (47% to 57% of the mean size). Their spread doesn't show this error, and how it's shared among the steps is unknown.", "A random 162 steps were searched again on PET-MAD alone, about three times as hard and from another seed. In rev-vdW-DF2 its top was over 0.1 eV lower (about 14% of a typical barrier) in 24, and that much higher in 11. Only 10 of the lower ones were converged saddles that lead to the products, and those were at most 0.5 eV lower.", "As a test of the program alone, VASP made r²SCAN+rVV10 single points on the same structures for 1099 steps of smaller fragments without spin. Its barriers differed from our DFT code's by a mean 0.004 eV (0.6% of their mean size), and by at most 0.03."], "outcome": "The top is a saddle that was converged on DFT's forces, with a negative curvature along its mode. DFT relaxations from its two sides gave the structures before and after it. Those could stop at 0.05 eV/Å, so either may be a shelf and no true minimum.", "top_above_the_reactants_eV": {"r²SCAN+rVV10": 0.08, "optB88-vdW": 0.5, "RPBE": 0.33}, "reaction_energy_eV": {"rev-vdW-DF2": -1.08, "r²SCAN+rVV10": -1.18, "optB88-vdW": -0.91, "RPBE": -1.45, "range": "0.54 eV, 47% of their mean size (0.27 eV without RPBE)", "signs": "agree"}, "rates": {"about": "By transition-state theory, at kT/h over the highest in free energy of the top and the two sides, with no tunnelling, diffusion or count of equivalent paths. Where two fragments meet, a constant is per site, and is to be multiplied by both coverages. The adsorbate's atoms vibrate harmonically on a rigid slab, with imaginary modes and those under 50 cm⁻¹ raised to that, which understates the entropy of what is loosely bound.", "°C": [200, 300, 400], "forward": {"rev-vdW-DF2_zero_point_change_to_the_top_eV": -0.02, "rev-vdW-DF2_prefactor_over_the_top_at_300_°C_per_s": "8.8e+12", "log10_rate_constant_per_s": {"rev-vdW-DF2": [7.2, 8.2, 8.9], "r²SCAN+rVV10": [12.2, 12.4, 12.5], "optB88-vdW": [7.8, 8.7, 9.4], "RPBE": [9.6, 10.2, 10.6], "range": [5.0, 4.2, 3.6], "range_without_RPBE": [5.0, 4.2, 3.6]}}, "backward": {"rev-vdW-DF2_zero_point_change_to_the_top_eV": -0.03, "rev-vdW-DF2_prefactor_over_the_top_at_300_°C_per_s": "4.5e+12", "log10_rate_constant_per_s": {"rev-vdW-DF2": [-4.5, -1.5, 0.7], "r²SCAN+rVV10": [-0.6, 1.7, 3.4], "optB88-vdW": [-2.1, 0.5, 2.3], "RPBE": [-6.0, -2.7, -0.4], "range": [5.4, 4.4, 3.8], "range_without_RPBE": [3.9, 3.2, 2.7]}}}, "in_rev-vdW-DF2": {"apart": {"Co(tmeda)Cl2*": "Co to 2 Si; Cl to 1 Co (×2)", "Si*": "Si to 2 Co and 2 Si", "Co(tmeda)Cl*": "Co to 2 Co and 2 Si; Cl to 1 Co", "SiCl*": "Si to 2 Co and 4 Si"}, "along_the_path": {"before": {"eV_against_the_top_on_the_structures_mesh": -0.18, "parting_Co1–Cl27_Å": 2.21, "forming_Cl27–Si28_Å": 3.07, "bonded": "Co to 2 Si; Cl to 1 Co and 1 Si (×2); Si to 2 Co and 2 Si"}, "top": {"eV_against_the_top_on_the_structures_mesh": 0.0, "parting_Co1–Cl27_Å": 3.09, "forming_Cl27–Si28_Å": 2.76, "bonded": "Co to 2 Si; Cl to 1 Co and 1 Si; Cl to 1 Co; Si to 2 Co and 2 Si"}, "after": {"eV_against_the_top_on_the_structures_mesh": -0.7, "parting_Co1–Cl27_Å": 5.36, "forming_Cl27–Si28_Å": 2.1, "bonded": "Co to 2 Si; Cl to 1 Co and 1 Si; Si to 2 Co and 2 Si"}}, "at_the_top": {"bonds_to_the_slab_Å": {"Co1–Si(s)": [2.31, 2.45], "Cl26–Si(s)": [2.37], "Cl26–Co(s)": [2.37], "Cl27–Co(s)": [2.31], "Si28–Si(s)": [2.35, 2.37], "Si28–Co(s)": [2.37, 2.71]}, "own_bonds_Å": {"Co1–N6": 2.24, "C2–N6": 1.48, "N6–C7": 1.48, "N6–C11": 1.48, "C11–C14": 1.52, "Co1–N17": 2.18, "C14–N17": 1.49, "N17–C18": 1.48, "N17–C22": 1.48, "Co1–Cl26": 2.5}, "bader_charge_e": -0.16, "bader_charges_e": {"Co1": 0.46, "C2": 0.3, "N6": -0.94, "C7": 0.28, "C11": 0.3, "C14": 0.3, "N17": -0.94, "C18": 0.29, "C22": 0.28, "Cl26": -0.62, "Cl27": -0.57, "Si28": 0.41}, "work_function_eV": {"clean": 5.1, "with_it": 3.87}, "d_band_centre_of_the_bonded_atoms_when_clean_eV": -1.15, "moment_of_the_cell_μB": 1.74, "largest_move_of_a_slab_atom_Å": 0.21, "wavenumbers_cm-1": "65i 51 57 67 82 97 106 121 129 132 139 147 186 195 202 206 221 233 238 247 263 270 276 303 307 328 376 381 442 447 466 493 575 759 783 914 936 983 984 997 1022 1048 1080 1082 1098 1144 1167 1186 1217 1223 1264 1271 1334 1367 1386 1389 1410 1418 1422 1426 1430 1432 1439 1441 1449 1452 1456 1458 2880 2884 2895 2899 2900 2906 2970 2983 2985 2994 2999 3005 3045 3058 3063 3075", "structure_Å": "Co1 0.00 0.00 1.91; C2 -0.81 -2.36 3.86; H3 -1.00 -3.00 2.99; H4 -0.57 -3.00 4.73; H5 -1.72 -1.79 4.08; N6 0.34 -1.46 3.58; C7 1.52 -2.34 3.42; H8 2.41 -1.75 3.22; H9 1.66 -2.94 4.35; H10 1.35 -3.03 2.58; C11 0.55 -0.54 4.72; H12 1.56 -0.11 4.61; H13 0.53 -1.09 5.67; C14 -0.49 0.57 4.73; H15 -0.36 1.20 5.64; H16 -1.50 0.13 4.79; N17 -0.43 1.42 3.51; C18 -1.70 2.17 3.41; H19 -2.54 1.49 3.25; H20 -1.64 2.87 2.56; H21 -1.86 2.75 4.34; C22 0.65 2.42 3.64; H23 0.41 3.13 4.46; H24 1.61 1.94 3.85; H25 0.74 2.98 2.70; Cl26 -2.40 -0.68 1.83; Cl27 3.01 0.46 2.42; Si28 4.77 2.49 1.75; Si(s) -0.76 1.44 0.08; Si(s) 1.26 -0.14 -0.02; Co(s) -3.07 0.70 0.01; Si(s) -3.27 -1.66 -0.14; Co(s) 3.48 0.71 0.17; Co(s) 5.68 3.79 0.00; Si(s) 5.77 1.35 -0.04; Si(s) 3.34 3.09 -0.04"}}, "notes": ["Whatever has over nine atoms other than H is in a wider cell than the rest. Each energy is taken against its own cell's clean slab."], "run_times": ["a search for a fragment's poses with the learned potential PET-MAD (147 atoms): 3,874 s on 16 vCPUs (Intel Xeon).", "a search for a step's saddles with the learned potential PET-MAD (148 atoms): 6,398 s on 16 vCPUs (AMD EPYC).", "rev-vdW-DF2 search for a saddle and its ends in our DFT code, with the learned potential PET-MAD choosing the steps (148 atoms): 6,007 s on 16 vCPUs (Intel Xeon).", "rev-vdW-DF2 relaxation of a slab in our DFT code (120 atoms): 55 s on 16 vCPUs (AMD EPYC).", "rev-vdW-DF2 single point on a slab in our DFT code, with a search for lower electronic states, 3 runs (120 to 148 atoms): 70 to 1,384 s each on 16 vCPUs (AMD EPYC, Intel Xeon).", "r²SCAN+rVV10 single point on a slab in our DFT code, with a search for lower electronic states, 2 runs (120 to 148 atoms): 239 to 1,901 s each on 16 vCPUs (AMD EPYC, Intel Xeon).", "optB88-vdW single point on a slab in our DFT code, with a search for lower electronic states, 2 runs (120 to 148 atoms): 33 to 1,448 s each on 16 vCPUs (AMD EPYC, Intel Xeon).", "RPBE single point on a slab in our DFT code, with a search for lower electronic states, 2 runs (120 to 148 atoms): 49 to 424 s each on 16 vCPUs (AMD EPYC).", "searches for saddles and their ends with a learned potential, and not DFT (148 atoms): 30 s on one shared H100.", "rev-vdW-DF2 force constants of an adsorbate by finite differences in our DFT code, 5 runs (148 atoms): 1,582 to 4,283 s each on 16 vCPUs (AMD EPYC, Intel Xeon)."]}